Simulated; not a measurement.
{"series": "On bare monoclinic HfO₂(-111), one Hf atom takes one CH₃COO after another", "what_changes": "their number", "about": "These values are gathered from the members' own records, and the series may have further members that aren't given here. A pair of members is compared in the methods that have both. The methods disagree on it if two put it in opposite orders, each by more than any stated margin, and it's otherwise too close to tell if one is within that margin. Signs are counted likewise. A percentage is null where the mean size is within the margin. Agreement between methods doesn't show that they're right.", "quantities": [{"quantity": "the energy to take up the last ligand from its acid, in eV", "methods_and_checks": ["A model of a step in thermal atomic layer etching. Materials and reagents are varied systematically, so this pair needn't be a known or workable etch. Each value is the energy of its equation's right side less the left, so a large positive one is a very unfavourable step. What isn't in square brackets is a gas. Each gas is the one written molecule, though some would condense or form dimers, as those of Al and Ga do strongly. Plane-wave PAW DFT, with no zero-point terms. Learned potentials proposed the structures, r²SCAN+rVV10 converged them, and any other method is a single point on those. RPBE has no dispersion term, so can put a state that dispersion binds, as it does a large adsorbed molecule, far too high. This sort missed our check against whether acetylacetone etches oxide powders continuously, a little or not at all, which tests only an order. Over 9 cases, the energy of an atom's whole removal from one flat face in r²SCAN+rVV10 put 7 of 20 like pairs (35%) in the measured order, where the mark was 75% and chance gives 50%. So these energies alone don't tell which oxides an acid etches. No other acid was tested. Split afterwards, 4 of 6 pairs of one valence were right, but only 3 of the other 14. The likely reason is that these energies lack the entropy of the gas that is used up, and so favour a metal that takes more ligands. With two or more ligands on the atom, one search alone can miss a far lower form. "], "members": [{"member": "1", "note": "[surface] + CH₃COOH → [Hf with 1 CH₃COO, 1 H].", "r²SCAN+rVV10": -3.0, "HSE06-D3(BJ)": -2.9, "rev-vdW-DF2": -2.6, "RPBE": -1.58, "ωB97M-V": -3.08}, {"member": "2", "note": "[Hf with 1 CH₃COO, 1 H] + CH₃COOH → [Hf with 2 CH₃COO, 2 H]. With 2 CH₃COO, 1 of the surface's own O has changed site. That state's energy includes this, on which the methods can differ much. By a learned potential, the surface with 2 CH₃COO on its Hf atom and 2 H on its O atoms is metastable by about 1.0 eV.", "r²SCAN+rVV10": -2.19, "HSE06-D3(BJ)": -2.11, "rev-vdW-DF2": -1.85, "RPBE": -0.7, "ωB97M-V": -2.23}, {"member": "3", "note": "[Hf with 2 CH₃COO, 2 H] + CH₃COOH → [Hf with 3 CH₃COO, 3 H]. With 2 CH₃COO, 1 of the surface's own O has changed site. That state's energy includes this, on which the methods can differ much. With 3 CH₃COO, 1 of the surface's own O has changed site. That state's energy includes this, on which the methods can differ much. With 3 CH₃COO, a ligand is mainly bonded to a neighbouring Hf atom. By a learned potential, the surface with 2 CH₃COO on its Hf atom and 2 H on its O atoms is metastable by about 1.0 eV.", "r²SCAN+rVV10": -2.03, "HSE06-D3(BJ)": -1.88, "rev-vdW-DF2": -1.69, "RPBE": -0.47, "ωB97M-V": -2.12}, {"member": "4", "note": "[Hf with 3 CH₃COO, 3 H] + CH₃COOH → [Hf with 4 CH₃COO, 4 H]. With 3 CH₃COO, 1 of the surface's own O has changed site. That state's energy includes this, on which the methods can differ much. With 3 CH₃COO, a ligand is mainly bonded to a neighbouring Hf atom. With 4 CH₃COO, 1 of the surface's own O has changed site. That state's energy includes this, on which the methods can differ much. By a learned potential, the surface with 4 CH₃COO on its Hf atom and 4 H on its O atoms is metastable by about 1.1 eV.", "r²SCAN+rVV10": -0.91, "HSE06-D3(BJ)": -0.77, "rev-vdW-DF2": -0.58, "ωB97M-V": -0.97}]}]}